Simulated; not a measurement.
{"formula": "Cs2AgRuCl6", "space_group": "Fm-3m", "property": "band gap", "method": {"name": "HSE06, without phonons or spin–orbit coupling", "program": "dft", "known_error": "In our one test on a magnet of a 4d or 5d metal HSE06's gap was about 2 eV wider than the measured one, and in 44 magnetic insulators of 3d metals it missed by 0.7 eV on average."}, "notes": ["Whether the gap is direct is judged in the zone of the magnetic cell, which is twice as large as the crystal's primitive cell and folds its bands.", "An atomic sphere holds only a third to three quarters of a 4d or 5d ion's spin.", "The remaining notes are on the crystal's structure and ground state.", "r²SCAN+rVV10 can choose the wrong magnetic order, or give one to a crystal that really has none."], "caution": "The crystal's structure or ground state is in some doubt; see the notes after the results.", "structure": {"cell": {"a": 10.142}, "sites": [["Cs", "8c", 0.25, 0.25, 0.25], ["Ag", "4a", 0, 0, 0], ["Ru", "4b", 0.5, 0.5, 0.5], ["Cl", "24e", 0.2644, 0, 0]], "relaxed_in": "r²SCAN+rVV10", "starting_structure": "a calculated one from the Alexandria database"}, "values": {"band_gap_eV": 2.1, "gap_type": "direct", "least_direct_gap_eV": 2.1, "sizes_of_the_largest_moments_within_atomic_spheres_μB": {"Ru": 0.78}}, "ground_state": {"method": "r²SCAN+rVV10", "program": "dft", "energy_above_hull_meV_per_atom": 3, "band_gap_eV": 0.61, "magnetic_order": "antiferromagnetic"}, "notes_on_the_results": {"notes": ["The remaining notes are on the crystal's structure and ground state.", "The ground state leaves out spin–orbit coupling, which is strong on Ru, and can change or remove the moments, and with them the order and any gap."]}, "run_times": {"this_property": ["HSE06 single point with band energies, with its SCF unconverged, 2 runs (20 atoms, 16 k-points, bands at 2 k-points, spin-polarised): 1.8 to 2.7 min each on 16 vCPUs (Intel Xeon).", "PBEsol+U single point, 2 runs (20 atoms, 4 k-points, spin-polarised): 6 to 11 s each on 4 vCPUs.", "PBEsol+U search for the lowest filling of the orbitals (20 atoms, 4 k-points, spin-polarised, light settings): 40 s on 4 vCPUs (AMD EPYC).", "HSE06 single point with band energies (20 atoms, 16 k-points, bands at 2 k-points, spin-polarised): 72 s on 32 vCPUs (Intel Xeon).", "Together these used 1.9 vCPU-hours."]}}